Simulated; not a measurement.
{"formula": "KOsP", "space_group": "P4/nmm", "property": "optical response and colour of a metal", "method": {"name": "r²SCAN+rVV10", "program": "dft", "known_error": "In our tests on 21 metals, its reflectance near 633 nm missed the measured one by 4 percentage points in the median, but by 19 to 28 in copper, TiN and AuAl₂, and in an earlier test by 38 in VN."}, "notes": ["The spectrum is that of independent particles, without local fields or spin–orbit coupling. The free electrons' damping isn't calculated, but taken as 0.1 eV. The transitions between bands are smeared by 0.1 eV, and their lifetimes, which would smooth peaks and dips, are left out.", "Local fields would change ε most for light polarised perpendicular to its layers."], "caution": "Some of these results are doubtful; see the notes after them.", "structure": {"origin_choice": 2, "cell": {"a": 3.996, "c": 10.275}, "sites": [["K", "2c", 0.25, 0.25, 0.2834], ["Os", "2a", 0.75, 0.25, 0], ["P", "2c", 0.25, 0.25, 0.8821]], "relaxed_in": "r²SCAN+rVV10", "starting_structure": "a calculated one from the Open Quantum Materials Database"}, "values": {"unscreened_plasma_energy_of_free_electrons_eV": null, "reflectance_percent": null, "colour_CIELAB": null}, "ground_state": {"method": "r²SCAN+rVV10", "program": "dft", "energy_above_hull_meV_per_atom": 1, "magnetic_order": "ferromagnetic", "kind_of_order_is_decided_in_this_method": false}, "notes_on_the_results": {"notes": ["The DFT code's run for the spectrum lost most of the crystal's weak moments, so these figures aren't those of its magnetic state. They aren't given as values.", "The free electrons' plasma energy is 3.02 eV (3.6 across c and 1.5 along c). The plasmon is given for light polarised across c, where the crystal conducts best. That polarisation's ε₁ first rises through zero at 1.53 eV, but with an ε₂ of 5.8 that is too damped to count as a plasmon. The lowest zero that is sharp, or has little loss, is the plasmon at 11.64 eV.", "The transitions between bands give a mean ε₂ of 7.6 at 0.5 eV, 11 at 1 eV, 5.8 at 2 eV, 4.9 at 3 eV and 2.8 at 5 eV. Up to 8 eV, it has local peaks of 13 at 0.9 eV, 10 at 2.5 eV and 7.4 at 4.2 eV. For light polarised across c, their ε₂ is already over 1 at 0.3 eV, the lowest energy that is looked at, so no onset is given. A clear window, in which it stays under 1 just above the plasmon, is looked for only where the plasmon lies under 5 eV.", "At 633 nm (1.96 eV) the mean ε is 5.2 + 5.6i, which carries no surface plasmon at this wavelength, so that the quality −ε₁/ε₂ counts as 0, and a flat surface reflects 26%, as a mean over polarisations.", "It reflects 33% at 450 nm, 31% at 550 nm and 25% at 650 nm, with a dip to 24% at 704 nm. In daylight that is a lightness L* of 63, with a* = −7 (red is positive and green negative) and b* = −4 (yellow is positive and blue negative), for a chroma of 8.", "An opaque piece absorbs 65% of sunlight (AM1.5G), and a free film 10 nm thick, with its ε averaged over directions, would pass 49% of daylight.", "A sphere of it in water, far smaller than the wavelength, has a cross-section for absorption, in μm² for each μm³, of 21 from 400 to 700 nm and 12 from 700 to 1350 nm, as means over photon energy. Between 0.5 and 5 eV its most prominent peak is at 4.85 eV, where it is 79 and ε is −1.6 + 3.9i for the polarisation that absorbs most. The sphere's plasmon needs ε₁ near −3.5 and a small ε₂.", "From 800 to 2500 nm the transitions between bands give a mean ε₂ of 8.5. Within that range their ε₂ is 7.6 at 0.5 eV, 11 at 0.75 eV, 11 at 1 eV, 6.7 at 1.25 eV and 5.2 at 1.5 eV.", "From 4.22 eV to 5.27 eV, ε₁ is negative for one polarisation and positive for another, and that is the widest of several such stretches. But to count as hyperbolic it has to be larger in size than ε₂ in both, and no such range is 0.05 eV wide. Within that stretch it comes nearest at 4.80 eV, where ε is −1.8 + 4.3i across c and 2.8 + 1.8i along c.", "The remaining notes are on the crystal's structure and ground state.", "The magnetic order is undecided, since the lowest states are too close to rank with confidence. DFT often gives a metal weak moments that the real one lacks, so this one's may not be real."]}, "run_times": {"this_property": ["r²SCAN+rVV10 single point with independent-particle optics (6 atoms, 588 k-points, 56 empty bands, k·p interpolation between the k-points, spin-polarised): 75 min on 4 vCPUs (Intel Xeon)."]}}